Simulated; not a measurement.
{"material": "monolayer PbI₂ on Tl(0001)", "family": "contacts to monolayer semiconductors", "design": {"channel": "PbI2", "contact": "Tl", "face": null}, "system": "monolayer PbI₂ on Tl(0001)", "channel": "PbI₂", "contact": "Tl", "contact_structure": "hcp", "contact_face": "(0001)", "method": "One unstrained sheet on a slab of the contact, relaxed in r²SCAN+rVV10 by our DFT code, with 0.1 eV of Gaussian smearing, from a structure that the learned potential PET-MAD had chosen and relaxed. The Fermi level and the electrostatic potential are from r²SCAN+rVV10 single points in our DFT code. The work of separation is from r²SCAN+rVV10 single points on the whole and its two parts, in our DFT code. The free sheet's HSE06 band edges, from our DFT code, with spin–orbit shifts from HSE06 runs with and without the coupling in our DFT code, are placed by the electrostatic potential at the sheet's innermost atoms. The values are the cells' weighted mean. The check against measurements used spin–orbit shifts from r²SCAN+rVV10 in VASP, and wasn't repeated with the shifts that are used here.", "check_against_measurements": {"summary": "Against published spectra of 18 monolayers on clean conductors (such as those of Bruix et al.), hole barriers were 0.20 eV off (root mean square, and 0.64 at worst), and the change from one channel to another 0.13 eV off, while three monolayer transistors' electron barriers (Xing et al. and Liu et al.) were 0.16 to 0.63 eV under the calculated ones. The change from one contact to another is much less sure: in those spectra it was 0.23 eV off, no better than predicting no change (0.20), and in devices, mostly of thicker flakes that were calculated as one sheet, it was 0.34 eV off against 0.42, a gain that rests on one laboratory's series, with only 5 of 14 large calculated changes measured at half their size or more. One more measured contact gave no result, as its relaxation didn't settle. A later comparison, with one spectrum each of MoSSe, WSSe, PtTe₂, phosphorene, arsenene and PbI₂ (such as that of Sakano et al.), was worse: their hole barriers were 0.38 eV off (0.73 for phosphorene), and a change of channel 0.41 eV, against 0.73 for predicting none. Beyond those, only the dichalcogenides of Mo and W, PtSe₂, InSe and GaSe were compared. The other properties, the metallic compounds and most of the other contacts weren't.", "properties": {"electron barrier": {"bar": "missed, with an error of 0.23 eV in a change of contact in spectra, against 0.20 for predicting no change, though it met the bar in devices and, over all the spectra, for a change of channel", "least_change_taken_as_resolved": "0.45 eV"}, "hole barrier": {"bar": "missed, with an error of 0.23 eV in a change of contact in spectra, against 0.20 for predicting no change, though it met the bar in devices and, over all the spectra, for a change of channel", "least_change_taken_as_resolved": "0.45 eV"}}, "failed": {"a barrier's change between two contacts, against spectra": "an error in a change of 0.23 eV, against a bar of 0.40 and 0.20 for predicting no change, though it beat that against devices"}}, "limits": "This is an ideal, clean and static contact to an undoped sheet, unlike a metal that is evaporated straight onto one. The free sheet's edges are moved rigidly, which leaves out the contact's screening of the gap and the mixing of their states. Barriers read from transistors can be far lower. Only pure Fe, Co and Ni have spin, and no charge density wave is looked for, though a contact's free top layer can relax into one. The sheet can shift one thin slab's work function by up to about 0.3 eV.", "caution": "Some of these results are doubtful; see the notes after them.", "definitions": "The electron barrier is the sheet's conduction edge less the Fermi level, and the hole barrier the Fermi level less its valence edge. The spacing is between the two facing planes of atoms. The work of separation parts the two without letting either relax.", "free_sheet": {"structure": "1T", "lattice_A": [4.556, 4.556], "ionisation_energy_eV": 6.732, "electron_affinity_eV": 4.278}, "values": {"electron_barrier_eV": -0.546, "hole_barrier_eV": 3.0, "work_function_of_slab_underside_eV": 3.578, "vacuum_level_change_on_adding_sheet_eV": 0.113, "rigid_work_of_separation_J_per_m2": 0.269, "spacing_between_outer_planes_A": 3.428}, "cells": [{"contact_thickness": "4 planes", "contact_strains": [-0.0081, -0.0081], "area_A2": 125.82, "weight": 0.5, "values": {"electron_barrier_eV": -0.572, "hole_barrier_eV": 3.026, "work_function_of_slab_underside_eV": 3.564, "vacuum_level_change_on_adding_sheet_eV": 0.113, "rigid_work_of_separation_J_per_m2": 0.27, "spacing_between_outer_planes_A": 3.444}, "largest_force_eV_per_A": 0.007, "structure_from_learned_potential": {"cell_A": [[-2.278, 11.836, 0.0], [-9.111, -7.891, 0.0], [0.0, 0.0, 29.598]], "symbols": ["I", "Pb", "I", "I", "Pb", "I", "I", "Pb", "I", "I", "Pb", "I", "I", "Pb", "I", "I", "Pb", "I", "I", "Pb", "I", "Tl", "Tl", "Tl", "Tl", "Tl", "Tl", "Tl", "Tl", "Tl", "Tl", "Tl", "Tl", "Tl", "Tl", "Tl", "Tl", "Tl", "Tl", "Tl", "Tl", "Tl", "Tl", "Tl", "Tl", "Tl", "Tl", "Tl", "Tl", "Tl", "Tl", "Tl", "Tl", "Tl", "Tl", "Tl", "Tl", "Tl", "Tl", "Tl", "Tl", "Tl", "Tl", "Tl", "Tl", "Tl", "Tl", "Tl", "Tl"], "positions_A": [[-8.021, -4.595, 22.597], [-8.034, -1.965, 20.71], [-5.763, -3.267, 18.785], [-10.311, -0.648, 22.588], [-10.288, 1.985, 20.704], [-8.004, 0.647, 18.786], [-5.756, -0.646, 22.598], [-5.746, 1.985, 20.714], [-3.461, 0.685, 18.784], [-8.014, 3.307, 22.597], [-8.02, 5.939, 20.71], [-5.764, 4.604, 18.786], [-1.181, -0.661, 22.589], [-1.184, 1.975, 20.71], [1.117, 0.674, 18.785], [-3.459, 3.287, 22.597], [-3.475, 5.918, 20.704], [-1.19, 4.583, 18.787], [-5.734, 7.254, 22.589], [-5.756, 9.888, 20.705], [-3.468, 8.557, 18.821], [-6.806, 7.823, 15.376], [-7.981, -4.6, 15.43], [-0.083, 0.002, 15.37], [-3.46, -0.728, 15.382], [-6.838, -1.313, 15.448], [-2.28, 2.628, 15.448], [-5.702, 1.975, 15.431], [-9.154, 1.386, 15.374], [-1.1, 5.981, 15.369], [-4.486, 5.256, 15.38], [-7.988, 4.609, 15.446], [-3.42, 8.544, 15.304], [-6.454, -3.288, 12.555], [-9.871, -3.945, 12.555], [-1.898, 0.658, 12.555], [-5.315, 0.0, 12.555], [-8.732, -0.658, 12.555], [-4.176, 3.288, 12.555], [-7.593, 2.63, 12.555], [-11.01, 1.973, 12.555], [-3.037, 6.576, 12.555], [-6.454, 5.918, 12.555], [-7.593, -6.576, 12.555], [-3.037, -2.63, 12.555], [-6.834, 7.891, 9.813], [-7.972, -4.603, 9.813], [0.0, 0.0, 9.813], [-3.417, -0.658, 9.813], [-6.834, -1.315, 9.813], [-2.278, 2.63, 9.813], [-5.695, 1.973, 9.813], [-9.112, 1.315, 9.813], [-1.139, 5.918, 9.813], [-4.556, 5.26, 9.813], [-7.972, 4.603, 9.813], [-3.417, 8.548, 9.813], [-6.454, -3.288, 7.0], [-9.871, -3.945, 7.0], [-1.898, 0.658, 7.0], [-5.315, 0.0, 7.0], [-8.732, -0.658, 7.0], [-4.176, 3.288, 7.0], [-7.593, 2.63, 7.0], [-11.01, 1.973, 7.0], [-3.037, 6.576, 7.0], [-6.454, 5.918, 7.0], [-7.593, -6.576, 7.0], [-3.037, -2.63, 7.0]]}, "structure_after_dft": {"cell_A": [[-2.278, 11.836, 0.0], [-9.111, -7.891, 0.0], [0.0, 0.0, 29.598]], "symbols": ["I", "Pb", "I", "I", "Pb", "I", "I", "Pb", "I", "I", "Pb", "I", "I", "Pb", "I", "I", "Pb", "I", "I", "Pb", "I", "Tl", "Tl", "Tl", "Tl", "Tl", "Tl", "Tl", "Tl", "Tl", "Tl", "Tl", "Tl", "Tl", "Tl", "Tl", "Tl", "Tl", "Tl", "Tl", "Tl", "Tl", "Tl", "Tl", "Tl", "Tl", "Tl", "Tl", "Tl", "Tl", "Tl", "Tl", "Tl", "Tl", "Tl", "Tl", "Tl", "Tl", "Tl", "Tl", "Tl", "Tl", "Tl", "Tl", "Tl", "Tl", "Tl", "Tl", "Tl"], "positions_A": [[-8.021, -4.595, 22.508], [-8.028, -1.968, 20.62], [-5.758, -3.266, 18.698], [-10.308, -0.647, 22.502], [-10.286, 1.985, 20.623], [-8.015, 0.65, 18.697], [-5.752, -0.639, 22.5], [-5.743, 1.983, 20.606], [-3.456, 0.68, 18.694], [-8.01, 3.302, 22.498], [-8.019, 5.937, 20.618], [-5.758, 4.616, 18.694], [-1.184, -0.655, 22.502], [-1.179, 1.977, 20.616], [1.111, 0.674, 18.7], [-3.466, 3.287, 22.497], [-3.469, 5.916, 20.621], [-1.19, 4.594, 18.699], [-5.737, 7.251, 22.502], [-5.753, 9.884, 20.622], [-3.468, 8.56, 18.741], [-6.81, 7.836, 15.25], [-7.975, -4.6, 15.305], [-0.062, 0.006, 15.244], [-3.449, -0.71, 15.24], [-6.834, -1.318, 15.289], [-2.274, 2.632, 15.289], [-5.697, 1.974, 15.283], [-9.139, 1.368, 15.237], [-1.104, 5.965, 15.246], [-4.5, 5.255, 15.242], [-7.984, 4.608, 15.289], [-3.415, 8.545, 15.194], [-6.454, -3.288, 12.494], [-9.871, -3.945, 12.494], [-1.898, 0.658, 12.494], [-5.315, 0.0, 12.494], [-8.732, -0.658, 12.494], [-4.176, 3.288, 12.494], [-7.593, 2.63, 12.494], [-11.01, 1.973, 12.494], [-3.037, 6.576, 12.494], [-6.454, 5.918, 12.494], [-7.593, -6.576, 12.494], [-3.037, -2.63, 12.494], [-6.834, 7.891, 9.941], [-7.972, -4.603, 9.941], [0.0, 0.0, 9.941], [-3.417, -0.658, 9.941], [-6.834, -1.315, 9.941], [-2.278, 2.63, 9.941], [-5.695, 1.973, 9.941], [-9.112, 1.315, 9.941], [-1.139, 5.918, 9.941], [-4.556, 5.26, 9.941], [-7.972, 4.603, 9.941], [-3.417, 8.548, 9.941], [-6.454, -3.288, 7.206], [-9.871, -3.945, 7.206], [-1.898, 0.658, 7.206], [-5.315, 0.0, 7.206], [-8.732, -0.658, 7.206], [-4.176, 3.288, 7.206], [-7.593, 2.63, 7.206], [-11.01, 1.973, 7.206], [-3.037, 6.576, 7.206], [-6.454, 5.918, 7.206], [-7.593, -6.576, 7.206], [-3.037, -2.63, 7.206]]}}, {"contact_thickness": "5 planes", "contact_strains": [-0.0081, -0.0081], "area_A2": 125.82, "weight": 0.5, "values": {"electron_barrier_eV": -0.52, "hole_barrier_eV": 2.974, "work_function_of_slab_underside_eV": 3.591, "vacuum_level_change_on_adding_sheet_eV": 0.114, "rigid_work_of_separation_J_per_m2": 0.269, "spacing_between_outer_planes_A": 3.413}, "largest_force_eV_per_A": 0.001, "structure_from_learned_potential": {"cell_A": [[-2.278, 11.836, 0.0], [-9.111, -7.891, 0.0], [0.0, 0.0, 32.465]], "symbols": ["I", "Pb", "I", "I", "Pb", "I", "I", "Pb", "I", "I", "Pb", "I", "I", "Pb", "I", "I", "Pb", "I", "I", "Pb", "I", "Tl", "Tl", "Tl", "Tl", "Tl", "Tl", "Tl", "Tl", "Tl", "Tl", "Tl", "Tl", "Tl", "Tl", "Tl", "Tl", "Tl", "Tl", "Tl", "Tl", "Tl", "Tl", "Tl", "Tl", "Tl", "Tl", "Tl", "Tl", "Tl", "Tl", "Tl", "Tl", "Tl", "Tl", "Tl", "Tl", "Tl", "Tl", "Tl", "Tl", "Tl", "Tl", "Tl", "Tl", "Tl", "Tl", "Tl", "Tl", "Tl", "Tl", "Tl", "Tl", "Tl", "Tl", "Tl", "Tl", "Tl", "Tl", "Tl", "Tl"], "positions_A": [[-8.022, -4.594, 25.465], [-8.037, -1.964, 23.577], [-5.764, -3.264, 21.653], [-10.314, -0.646, 25.454], [-10.286, 1.986, 23.569], [-8.004, 0.648, 21.654], [-5.759, -0.645, 25.465], [-5.746, 1.986, 23.582], [-3.461, 0.686, 21.652], [-8.012, 3.31, 25.464], [-8.02, 5.943, 23.577], [-5.764, 4.605, 21.654], [-1.18, -0.663, 25.454], [-1.182, 1.974, 23.577], [1.118, 0.674, 21.653], [-3.458, 3.286, 25.463], [-3.475, 5.918, 23.569], [-1.191, 4.583, 21.654], [-5.733, 7.258, 25.455], [-5.757, 9.89, 23.57], [-3.468, 8.559, 21.687], [-6.809, 7.807, 18.234], [-7.991, -4.589, 18.297], [-0.117, 0.018, 18.227], [-3.488, -0.74, 18.245], [-6.847, -1.302, 18.325], [-2.29, 2.636, 18.324], [-5.712, 1.985, 18.303], [-9.17, 1.423, 18.237], [-1.09, 6.008, 18.227], [-4.468, 5.258, 18.243], [-7.999, 4.621, 18.323], [-3.428, 8.551, 18.167], [-6.454, -3.288, 15.416], [-9.871, -3.945, 15.416], [-1.898, 0.658, 15.416], [-5.315, 0.0, 15.416], [-8.732, -0.658, 15.416], [-4.176, 3.288, 15.416], [-7.593, 2.63, 15.416], [-11.01, 1.973, 15.416], [-3.037, 6.576, 15.416], [-6.454, 5.918, 15.416], [-7.593, -6.576, 15.416], [-3.037, -2.63, 15.416], [-6.834, 7.891, 12.621], [-7.972, -4.603, 12.621], [0.0, 0.0, 12.621], [-3.417, -0.658, 12.621], [-6.834, -1.315, 12.621], [-2.278, 2.63, 12.621], [-5.695, 1.973, 12.621], [-9.112, 1.315, 12.621], [-1.139, 5.918, 12.621], [-4.556, 5.26, 12.621], [-7.972, 4.603, 12.621], [-3.417, 8.548, 12.621], [-6.454, -3.288, 9.831], [-9.871, -3.945, 9.831], [-1.898, 0.658, 9.831], [-5.315, 0.0, 9.831], [-8.732, -0.658, 9.831], [-4.176, 3.288, 9.831], [-7.593, 2.63, 9.831], [-11.01, 1.973, 9.831], [-3.037, 6.576, 9.831], [-6.454, 5.918, 9.831], [-7.593, -6.576, 9.831], [-3.037, -2.63, 9.831], [-6.834, 7.891, 7.0], [-7.972, -4.603, 7.0], [0.0, 0.0, 7.0], [-3.417, -0.658, 7.0], [-6.834, -1.315, 7.0], [-2.278, 2.63, 7.0], [-5.695, 1.973, 7.0], [-9.112, 1.315, 7.0], [-1.139, 5.918, 7.0], [-4.556, 5.26, 7.0], [-7.972, 4.603, 7.0], [-3.417, 8.548, 7.0]]}, "structure_after_dft": {"cell_A": [[-2.278, 11.836, 0.0], [-9.111, -7.891, 0.0], [0.0, 0.0, 32.465]], "symbols": ["I", "Pb", "I", "I", "Pb", "I", "I", "Pb", "I", "I", "Pb", "I", "I", "Pb", "I", "I", "Pb", "I", "I", "Pb", "I", "Tl", "Tl", "Tl", "Tl", "Tl", "Tl", "Tl", "Tl", "Tl", "Tl", "Tl", "Tl", "Tl", "Tl", "Tl", "Tl", "Tl", "Tl", "Tl", "Tl", "Tl", "Tl", "Tl", "Tl", "Tl", "Tl", "Tl", "Tl", "Tl", "Tl", "Tl", "Tl", "Tl", "Tl", "Tl", "Tl", "Tl", "Tl", "Tl", "Tl", "Tl", "Tl", "Tl", "Tl", "Tl", "Tl", "Tl", "Tl", "Tl", "Tl", "Tl", "Tl", "Tl", "Tl", "Tl", "Tl", "Tl", "Tl", "Tl", "Tl"], "positions_A": [[-8.021, -4.593, 25.287], [-8.03, -1.967, 23.402], [-5.761, -3.266, 21.476], [-10.309, -0.643, 25.276], [-10.286, 1.986, 23.4], [-8.01, 0.652, 21.477], [-5.752, -0.643, 25.277], [-5.743, 1.984, 23.396], [-3.458, 0.685, 21.475], [-8.015, 3.304, 25.277], [-8.019, 5.94, 23.403], [-5.761, 4.613, 21.474], [-1.185, -0.658, 25.275], [-1.179, 1.977, 23.402], [1.111, 0.679, 21.478], [-3.464, 3.291, 25.276], [-3.47, 5.918, 23.4], [-1.189, 4.592, 21.477], [-5.734, 7.253, 25.276], [-5.753, 9.885, 23.4], [-3.467, 8.56, 21.511], [-6.816, 7.854, 18.056], [-7.973, -4.603, 18.132], [-0.042, 0.003, 18.049], [-3.442, -0.693, 18.046], [-6.836, -1.315, 18.103], [-2.277, 2.628, 18.102], [-5.696, 1.973, 18.108], [-9.129, 1.356, 18.042], [-1.114, 5.951, 18.051], [-4.512, 5.255, 18.048], [-7.973, 4.606, 18.102], [-3.415, 8.547, 17.982], [-6.454, -3.288, 15.318], [-9.871, -3.945, 15.318], [-1.898, 0.658, 15.318], [-5.315, 0.0, 15.318], [-8.732, -0.658, 15.318], [-4.176, 3.288, 15.318], [-7.593, 2.63, 15.318], [-11.01, 1.973, 15.318], [-3.037, 6.576, 15.318], [-6.454, 5.918, 15.318], [-7.593, -6.576, 15.318], [-3.037, -2.63, 15.318], [-6.834, 7.891, 12.68], [-7.972, -4.603, 12.68], [0.0, 0.0, 12.68], [-3.417, -0.658, 12.68], [-6.834, -1.315, 12.68], [-2.278, 2.63, 12.68], [-5.695, 1.973, 12.68], [-9.112, 1.315, 12.68], [-1.139, 5.918, 12.68], [-4.556, 5.26, 12.68], [-7.972, 4.603, 12.68], [-3.417, 8.548, 12.68], [-6.454, -3.288, 10.053], [-9.871, -3.945, 10.053], [-1.898, 0.658, 10.053], [-5.315, 0.0, 10.053], [-8.732, -0.658, 10.053], [-4.176, 3.288, 10.053], [-7.593, 2.63, 10.053], [-11.01, 1.973, 10.053], [-3.037, 6.576, 10.053], [-6.454, 5.918, 10.053], [-7.593, -6.576, 10.053], [-3.037, -2.63, 10.053], [-6.834, 7.891, 7.319], [-7.972, -4.603, 7.319], [0.0, 0.0, 7.319], [-3.417, -0.658, 7.319], [-6.834, -1.315, 7.319], [-2.278, 2.63, 7.319], [-5.695, 1.973, 7.319], [-9.112, 1.315, 7.319], [-1.139, 5.918, 7.319], [-4.556, 5.26, 7.319], [-7.972, 4.603, 7.319], [-3.417, 8.548, 7.319]]}}], "notes_on_the_results": {"notes": ["in the slab's own method the sheet's conduction edge lies at +0.07 eV from the Fermi level, so with 0.1 eV of smearing electrons enter that band and hold the Fermi level there; the electron barrier uses HSE06's edge with its spin–orbit shift, which lies at −0.62 eV from that one", "a negative electron barrier means that there is none, and its size is overstated, by up to 0.62 eV, since in the slab's own method, which has no spin–orbit coupling, that band begins to fill so much later"]}, "run_times": ["starting structure from the learned potential PET-MAD, 2 runs (69 to 81 atoms): 21 to 25 s each on 16 vCPUs (AMD EPYC).", "r²SCAN+rVV10 relaxation in our DFT code, 2 runs (69 to 81 atoms): 852 to 1,951 s each on 16 vCPUs (Intel Xeon).", "r²SCAN+rVV10 single point in our DFT code, 2 runs (69 to 81 atoms): 112 to 134 s each on 60 vCPUs (AMD EPYC).", "r²SCAN+rVV10 single points on the whole and its two parts in our DFT code, 2 runs (69 to 81 atoms): 141 to 224 s each on 16 vCPUs (AMD EPYC, Intel Xeon).", "HSE06 run on the free sheet of PbI₂ for its spin–orbit shifts, without the coupling, started from r²SCAN, in our DFT code (3 atoms): 760 s on 16 vCPUs (Intel Xeon).", "HSE06 run on the free sheet of PbI₂ for its spin–orbit shifts, with the coupling, started from r²SCAN, in our DFT code (3 atoms): 3,174 s on 16 vCPUs (Intel Xeon)."]}